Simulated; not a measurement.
{"formula": "Ca3In2Br8", "space_group": "C2/m", "property": "Bader charges", "method": {"name": "r²SCAN+rVV10, with Bader's analysis of the density", "program": "our DFT code", "known_error": "In our tests on over 100 crystals, our DFT code's and VASP's mean charges of an element differed by 0.01 e in the median, and by about 0.3 e at most, in perchlorates, where our DFT code's match a calculation with all the electrons."}, "notes": ["A Bader charge is not an oxidation state: in a salt it's usually smaller, and in an alloy it also counts how the atoms share the space.", "Our own script averages the atoms' charges, and gives any maximum of the density on a bond between two like atoms of a non-metal or metalloid to those atoms.", "The remaining notes are on the crystal's structure and ground state.", "The gap of a halide in r²SCAN+rVV10 is typically 25 to 35% too narrow, by our tests."], "structure": {"cell": {"a": 15.843, "b": 8.438, "c": 7.337, "beta": 108.14}, "sites": [["Ca", "2a", 0, 0, 0], ["Ca", "4h", 0, 0.258, 0.5], ["In", "4i", 0.2697, 0, 0.839], ["Br", "4i", 0.1044, 0, 0.4034], ["Br", "4i", 0.3843, 0, 0.5523], ["Br", "8j", 0.1065, 0.2374, 0.898]], "relaxed_in": "r²SCAN+rVV10", "starting_structure": "a calculated one from the Alexandria database"}, "values": {"mean_charges_e": {"Ca": 1.56, "In": 0.77, "Br": -0.78}, "mean_basin_volumes_Å3": {"Ca": 13.7, "In": 32.8, "Br": 41.8}}, "ground_state": {"method": "r²SCAN+rVV10", "program": "our DFT code", "energy_above_hull_meV_per_atom": 40, "magnetic_order": "none"}, "notes_on_the_results": {"notes": ["The basins leave out 5% of the cell, where the density is under 0.001 electrons per bohr³."]}, "run_times": {"this_property": ["Our DFT code, r²SCAN+rVV10 single point with Bader charges (13 atoms, 100 k-points): 12 s on 16 vCPUs (AMD EPYC)."]}}